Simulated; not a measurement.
{"formula": "MgZn3Se4", "space_group": "P-43m", "property": "point defect", "of": {"defect": "Cr on Mg's site"}, "method": {"name": "HSE06 supercell at one k-point, with the atoms relaxed from where r²SCAN left them after a search in PBEsol, and corrected for its size, with r²SCAN's changes of energy in a larger supercell of 96 atoms", "program": "VASP 6.6.1, with our DFT code for the band gap and the permittivities, and pydefect 0.10.1 for the correction", "known_error": "Twelve levels of V to Ni in five semiconductors, none an oxide or halide, lay 0.2 eV too near the valence band on average and up to 0.75; those tests had no larger supercell and no relaxation in the hybrid."}, "notes": ["Where Cr has a partly filled d or f shell, its levels are less sure, since its starting structures and spins are r²SCAN's, and a hybrid too can misplace such a shell.", "Only the nearest neighbours are listed, so longer bonds may be left out.", "The remaining notes are on the crystal's structure and ground state.", "The gap in r²SCAN is typically 20 to 30% too narrow, by our tests."], "caution": "Some of these results are doubtful; see the notes after them.", "structure": {"cell": {"a": 5.738}, "sites": [["Mg", "1a", 0, 0, 0], ["Zn", "3c", 0, 0.5, 0.5], ["Se", "4e", 0.2562, 0.2562, 0.2562]], "relaxed_in": "r²SCAN", "starting_structure": "an ordered model of a disordered alloy, made by putting other elements into a structure from the Materials Project or the Crystallography Open Database and relaxing it with the learned potential PET-OMat"}, "values": {"host_band_gap_eV": 2.63, "stable_charges": [1, 0, -1], "transition_levels": [{"charges": "+1/0", "above_valence_band_eV": 0.61, "below_conduction_band_eV": 2.02}, {"charges": "0/-1", "above_valence_band_eV": 2.33, "below_conduction_band_eV": 0.3}], "capture_of_a_carrier": {"charge_before": 1, "captures": "electron", "zero_phonon_line_eV": 2.02, "relaxation_energy_eV": 0.37, "mean_phonon_energy_meV": 24, "huang_rhys_factor": 15.6, "classical_barrier_to_nonradiative_capture_eV": 1.84, "emission_peak_if_radiative_eV": 1.65, "emission_width_at_300_K_eV": 0.34}}, "ground_state": {"method": "r²SCAN", "program": "our DFT code", "energy_above_hull_meV_per_atom": 14, "magnetic_order": "none"}, "notes_on_the_results": {"notes": ["Charges from +4 to −2 were calculated, in a supercell of 48 atoms whose images lie 9.9 Å apart. There, at one mean-value k-point, away from Γ, VASP relaxed 34 defect structures with PBEsol, and then, with r²SCAN, the best at each charge that the defect held. A relaxation stops, often at its first step in the second functional, once it is predicted to gain under 4 meV more in the first or 8 meV in the second, and that gain is counted. One that runs out of steps may have up to 50 meV left. The size correction (after Kumagai and Oba) uses a static permittivity of 8.8.", "VASP then relaxed the perfect cell and five of the defect's structures in HSE06, on the same lattice. The perfect cell's atoms moved by up to 0.01 Å, which gained 0.00 eV, and the defect's structures were given the same moves beforehand. The valence-band top is the perfect cell's highest level, moved by r²SCAN's step from its k-point to the true top, and the gap of 2.6 eV is HSE06's by our DFT code.", "With r²SCAN, VASP also relaxed the states that are stable or nearly so in a larger supercell, of 96 atoms whose images lie 14.1 Å apart, and corrected them likewise. That changed their energies by −0.13 eV at +2, 0.00 eV at +1, −0.01 eV at 0 and −0.05 eV at −1. HSE06 wasn't run in that cell, and its energies at those charges are given the same changes. A still larger cell might move a level by up to as much again, either way.", "As the Fermi level rises through the gap, the defect's charge goes from +1 to 0, then −1. (+1/0) lies 0.61 eV above the valence-band top and 2.02 eV below the conduction-band bottom. (0/−1) lies 2.33 eV above the valence-band top and 0.30 eV below the conduction-band bottom.", "Counting from the valence-band top, the study from r²SCAN's energies, in the same gap, has (+2/+1) at 0.27 eV; (+1/0) at 0.95 eV; (0/−1) at 2.22 eV.", "At a charge of +1, with three unpaired electrons and 89% of the atoms' spin on one Cr, it has 4 Se at 2.44 Å, where Mg had 4 Se at 2.54 Å. At a charge of 0, with four unpaired electrons and 96% of the atoms' spin on one Cr, it has 4 Se at 2.52 Å, where Mg had 4 Se at 2.54 Å. At a charge of −1, with five unpaired electrons and 95% of the atoms' spin on one Cr, it has 4 Se at 2.55 Å, where Mg had 4 Se at 2.54 Å.", "The defect's own relaxation in HSE06 gained 0.08 eV at +4, 0.01 eV at +2, 0.01 eV at +1, 0.01 eV at 0 and 0.01 eV at −1.", "At a charge of +1 the defect can capture an electron from the conduction-band bottom, which frees 2.02 eV. The atoms then move, by 2.9 amu^½ Å in mass-weighted distance, and give 0.37 eV to phonons, so the emission peaks at 1.65 eV. Of that relaxation, 0.10 eV is the correction for the cell's size, mostly for the ions' polarisation beyond it. The motion and its forces are only those within the cell. By the forces that set off that motion, the phonons' mean energy is 24 meV, and so the Huang–Rhys factor is 16. That makes the band 0.22 eV wide at half its height in the cold, and 0.34 eV at 300 K. The two states' parabolas cross 1.8 eV up, which is the classical barrier to capture without light. Any error in HSE06's gap passes into these energies. Stiff modes rule the phonons' mean energy, so the Huang–Rhys factor is a lower bound. This isn't the light of a transition within Cr's own d or f shells, which wasn't calculated. In our one test, HSE06 put the emission of C in GaN 0.6 eV too low.", "HSE06 often makes so wide a gap too narrow, by a few tenths of an eV or, in the widest, by over 2 eV, so levels may lie further from one edge or both than is given, and one just inside the true gap may be missed.", "Another form of this crystal is 2 meV per atom lower, so this one may be unstable to a distortion that this supercell can't hold."]}, "run_times": {"this_property": ["Our DFT code, r²SCAN single point (8 atoms, 54 k-points): 3 s on 4 vCPUs (AMD EPYC 9R45).", "Our DFT code, HSE06 single point (8 atoms, 54 k-points): 18 s on 16 vCPUs (AMD EPYC).", "Our DFT code, r²SCAN single point with band energies (8 atoms, 5×5×5 k-mesh, bands at 4 k-points): 8 s on 4 vCPUs (AMD EPYC).", "Our DFT code, r²SCAN DFPT Γ-point phonons, permittivity and Born charges with their ground state (8 atoms, 5×5×5 k-mesh, further k-points of its own for the field's response): 76 s on 4 vCPUs (Intel Xeon 6975P-C).", "pydefect, finite-size charge corrections, 42 runs: 2 to 4 s each on 4 vCPUs, summing to 1.7 min.", "Its runs, timed or not, include those on the perfect crystal, and the semilocal search for the defect's structures."]}}